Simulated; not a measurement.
{"formula": "Rb5LiNiSi2O8", "space_group": "C2/c", "property": "effective masses", "method": {"name": "r²SCAN+U without spin–orbit coupling or phonons, as the bare bands' conductivity masses, averaged over each edge's carriers at 300 K", "program": "The DFT code and BoltzTraP2 26.3.1"}, "notes": ["A carrier's mass is the harmonic mean over directions.", "The distance to the next band is the least at one k-point, among the states within 0.1 eV of the edge.", "A density-of-states mass gives the effective density of states at 300 K, and can lie under the conductivity mass where a band isn't parabolic.", "Values are capped at 50 mₑ. A heavier mass is only rough, and the interpolation's noise can make it far too light.", "Coordinates of k are in the reciprocal axes of the conventional cell.", "The remaining notes are on the crystal's structure and ground state.", "In a compound of low-spin Fe, Co or Ni without moments, the gap in r²SCAN+U can be too wide as well as too narrow."], "caution": "Some of these results are doubtful; see the notes after them.", "values": {"electron_mass_mₑ": "over 50", "electron_masses_by_direction_mₑ": {"along b": "over 50", "normal to the bc plane": "over 50", "along c": "over 50"}, "electron_density_of_states_mass_mₑ": 32, "effective_density_of_conduction_states_at_300_K_per_cm3": 4.5e+21, "conduction_bottom_at": "zone-boundary point k = (0.5, 0.5, 0)", "distance_to_the_next_conduction_band_eV": 0.0, "hole_mass_mₑ": "over 50", "hole_masses_by_direction_mₑ": {"at 21° from [101]": "over 50", "at 5° from [10−1]": "over 50", "along b": "over 50"}, "hole_density_of_states_mass_mₑ": 21, "effective_density_of_valence_states_at_300_K_per_cm3": 2.4e+21, "valence_top_at": "zone-boundary point k = (0, 1, 0)", "distance_to_the_next_valence_band_eV": 0.0}, "structure": {"cell": {"a": 8.6, "b": 10.26, "c": 13.777, "beta": 101.47}, "sites": [["Rb", "4e", 0, 0.1323, 0.25], ["Rb", "8f", 0.1065, 0.352, 0.5723], ["Rb", "8f", 0.2251, 0.1839, 0.85], ["Li", "4e", 0, 0.4583, 0.25], ["Ni", "4a", 0, 0, 0], ["Si", "8f", 0.2484, 0.4692, 0.3694], ["O", "8f", 0.0694, 0.0898, 0.6211], ["O", "8f", 0.1115, 0.3598, 0.3671], ["O", "8f", 0.1953, 0.4438, 0.77], ["O", "8f", 0.216, 0.0562, 0.0269]], "relaxed_in": "r²SCAN+U (U = 2.4 eV on Ni)", "starting_structure": "a measured one from the Crystallography Open Database"}, "ground_state": {"method": "r²SCAN+U", "program": "dft", "energy_above_hull_meV_per_atom": 19, "magnetic_order": "none"}, "notes_on_the_results": {"notes": ["The conduction band comes within 0.02 eV of its bottom at the zone-boundary point k = (0, 1, 0) too.", "Electrons, whose edge lies at the zone-boundary point k = (0.5, 0.5, 0): 220 mₑ along b, 370 normal to the bc plane and 1400 along c, with a harmonic mean of 380. Their band comes within 0.02 eV of that edge at the zone-boundary point k = (0, 1, 0), where the gap counts as direct. Their density-of-states mass, with all bands and valleys, is 31.8 mₑ. At the edge's own wavevector, the next band lies 0.02 eV higher. Among the states within 0.1 eV of the edge, that vertical distance falls to zero.", "Holes, whose edge lies at the zone-boundary point k = (0, 1, 0): 52 mₑ at 21° from [101], 87 at 5° from [10−1] and 100 along b, with a harmonic mean of 74. Their density-of-states mass, with all bands and valleys, is 20.7 mₑ. At the edge's own wavevector, the next band lies 0.04 eV lower. Among the states within 0.1 eV of the edge, that vertical distance falls to zero.", "HSE06 puts the conduction bottom at Γ, so the electrons' masses may differ from these.", "HSE06 puts the valence top at Γ, so the holes' masses may differ from these.", "A check of the slopes at some points suggests that the interpolation makes the holes about 12% too heavy."], "on_the_method": {"known_error": "We have no test on bands as narrow as its electrons' and holes', whose masses depend strongly on the functional and the U, and whose real carriers often hop as small polarons."}}, "run_times": {"this_property": ["r²SCAN+U single point with band energies, 5 runs (34 atoms, 72 k-points): from 9 s (bands at 1 k-point) to 5.7 min (bands at 320 k-points) on 16 vCPUs, summing to 8.4 min.", "BoltzTraP2, band interpolation and Boltzmann transport (34 atoms, 8 bands, 32 irreducible k-points): 3 s on 4 vCPUs (AMD EPYC).", "Together these used 2.2 vCPU-hours."]}}